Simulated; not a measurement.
{"defect": "La in place of Si", "place": "4.5 Å from the electrode's outer plane at interface 1, in the amorphous SiO₂", "stack": "amorphous SiO₂ between Ru(0001) electrodes with 1.1 more O per nm²", "series": ["La in place of the oxide's cation, in a stack of amorphous SiO₂ between Ru(0001) electrodes with 1.1 more O per nm², by its depth"], "model": "The clean cell has 185 atoms and an area of 95 Å², with sides of 9.8 and 9.8 Å. It repeats the electrode and the oxide with no vacuum, so it's a shorted capacitor with two interfaces, whose outer planes of metal are 21.1 Å apart. The electrode is 5 atomic planes of hcp Ru(0001). It has r²SCAN's lattice. The oxide has 1 O atom beyond its formula for each interface. The learned potential PET-MAD melted the oxide and cooled it over 19 ps to its bulk's density, with springs that kept the electrode whole, the silica fully bonded and the layers from mixing. r²SCAN took the lowest of 2 such stacks, tried 14 local disturbances on it (none of the last round lowered it by over 0.06 eV), and relaxed its atoms and period. A later switch of two bonds lowered it by 0.7 eV, and is included. It is one model, and a real interface has many structures. A barrier comes from a straight line through the oxide's inner potentials, extended towards the metal, though in a glass they can bend. ", "method": "Plane-wave PAW DFT, with waves that fade out about a cutoff of 510 eV and end at 561, a shifted 2×2×1 k-mesh and 0.2 eV of Gaussian smearing, extrapolated to none. The meta-GGA r²SCAN and the screened hybrid HSE06 each relaxed all the atoms, and the meta-GGA LAK is a single point on r²SCAN's structures. Each functional's last run had a search for lower electronic states, and a free spin unless a note says otherwise. A hybrid gives the oxide the widest gap of these, and is the least suited to the metal. The learned potential PET-MAD relaxed 11 starts at this site. r²SCAN relaxed 4 of the resulting forms, and then the lowest with its ions moved as for a higher and a lower charge. HSE06 began from r²SCAN's lowest, from any near rival of another charge, and with those moves if a level lay near the Fermi level. Before r²SCAN's lowest form was chosen, another learned potential relaxed 64 distortions of the best so far, and r²SCAN relaxed 1 of the new forms that it gave. The lattice is the clean stack's. Every formation energy includes r²SCAN's step to a 4×4×1 mesh, which is +0.09 eV. The oxide's band edges are its bulk's in the same functional, lined up by the potential at its inner atoms. A glass's lie in the tails of its bands. The cell is neutral, so any charge on the defect comes from the electrodes, whose Fermi level sets it. Every value is for this cell's 10.5 × 10¹³ defects per cm², with no correction to a lone defect. Inside the oxide that density favours smaller charges, lowers a positive defect's levels and raises a negative one's. No value has vibrations or temperature.", "known_errors": "Against 10 measured barriers for electrons, in stacks with stoichiometric interfaces, HSE06 was 1.34 eV off on average (42% of their size), mostly too low. That failed our check, as it did no better between like cases than predicting no change. Against 8 measured barriers for electrons, in stacks with oxidised interfaces, HSE06 was 0.80 eV off on average (25% of their size), mostly too low. That failed our check, as it did no better between like cases than predicting no change. A defect's shift of the barrier had the measured sign in 9 of 9 cases in HSE06, as a median over sites, though 7 of those medians were under 0.1 eV. No formation energy or size of a shift was checked. Where this model's barriers differ from a real gate's, a defect inside the oxide can take another charge there, and its energy differs by about its charge times that. In r²SCAN, doubling the cell's area (at one k-point) lowered the formation energies of charged defects inside the oxide by 0.07 to 0.21 eV in HfO₂ (four cases, averaging 3.5% of their mean size) and by 0.4 to 0.5 eV in SiO₂ (three, 23%). It moved two in amorphous Al₂O₃ by −0.1 and +0.7 eV, the second of which had rebuilt the small cell's glass, and two at an interface by up to 0.06 eV. A harder search, from other random starts, agreed within 0.02 eV in 22 of 23 sampled cases, and lowered one O vacancy in a glass by 1.4 eV (23%). Both used only PET-MAD. Further starts from another learned potential lowered 5 of 50 cases by over 0.1 eV, by a median of 0.4 eV (19%) and up to 4.8, and the method says whether this case had those. No search annealed, so a lower form can still be missed, above all in a glass.", "notes": ["In r²SCAN O76 has left its site, 4.5 Å from the electrode's outer plane at interface 1, in the amorphous SiO₂, for a place 3.3 Å away and 2.3 Å from the electrode's outer plane at interface 1. O142 also moved by over 1.7 Å. So the values are of the defect together with that rearrangement.", "In HSE06 and r²SCAN the bonding also changed over 5 Å from the defect (Ru74–O181 and Ru75–O181), which is particular to this model, and the bands' shifts include that dipole. Atoms there moved by up to 1.1 Å, so in another cell the energy could differ by half an eV or more.", "By a continuum model that is good to about a factor of two, with a charge of −1 its periodic copies raise the formation energy by roughly 0.1 eV, against a lone defect's between the same electrodes.", "With a free spin HSE06 makes a false magnet of this electrode (0.32 μB on its average atom), so its values here have no spin."], "conventions": "A formation energy exchanges atoms with double hcp La and Si. A solid element has its r²SCAN structure and no spin, and a hybrid's energy for a metal is a doubtful zero. Edges and peaks count from the Fermi level, and the near atoms' places from the defect, with z rising through the oxide from interface 1 to 2. The barrier runs from the Fermi level to the oxide's conduction edge, and HSE06's is for its own relaxed stack. The bands' shift fades towards a far electrode because the two are shorted. A peak is one in the density of Kohn–Sham states on the oxide's atoms near the defect, between −5 and +2.8 eV, and isn't a charge transition level. An orbital of both spins that lay wholly on those atoms would count as two states. The defect's charge state counts from the clean site, and is inferred from the count of electrons, the spin and the electrode's gain of Bader electrons, where those agree. Other charge states are given if they were found within 0.7 eV in r²SCAN, or 0.35 in HSE06. The electrode's gain is a tenth to four fifths of the charge, since the oxide's polarisation offsets part of it, and its outer layer can take part.", "the_site_in_the_clean_stack_in_r²SCAN": [{"atom": "Si157", "bonds_angstrom": ["O 1.59", "O 1.62", "O 1.66", "O 1.67"], "bader_charge": 3.33}], "inferred_charge_state": {"HSE06": "−1", "LAK": "−1", "r²SCAN": "−1"}, "electron_barrier_of_the_clean_interface_eV": {"HSE06": 3.32, "LAK": 2.76, "r²SCAN": 3.07}, "agreement_of_the_functionals": {"formation_energy": "the same sign in all, with a spread of 0.80 eV, or 35% of its mean size"}, "relaxed_structure": {"HSE06": {"bonds_angstrom": {"La186": {"O142": 2.16, "O167": 2.19, "O174": 2.26, "O78": 2.8}}, "new_bonds_between_host_atoms_angstrom": {"Ru61–O76": 2.01, "Ru74–O181": 2.17}, "broken_bonds_angstrom": {"Ru74–O165": 2.83}, "largest_move_of_a_host_atom_angstrom": {"within 5 Å": 3.4, "beyond": 1.1}, "near_atoms_angstrom": {"La186": [0.0, 0.0, 0.0], "O142": [1.88, 0.68, -0.83], "O167": [-0.21, -2.09, -0.61], "O174": [0.46, -0.07, 2.21], "O78": [-0.33, 2.24, 1.64], "Si101": [0.75, 1.42, 2.66], "Si122": [-0.72, -3.54, -0.22], "Si85": [3.49, 0.62, -0.87], "O179": [2.23, 1.86, 2.28], "O86": [-1.6, -3.42, 1.16], "O113": [3.94, -0.95, -0.59], "Si116": [-1.48, 3.06, 2.44], "O120": [4.07, 1.54, 0.4], "O172": [2.89, -3.39, -0.04], "O165": [-2.89, -2.12, -2.73], "O88": [0.54, -4.58, -0.01], "Si125": [3.56, 2.47, 1.64]}}, "r²SCAN": {"bonds_angstrom": {"La186": {"O142": 2.17, "O167": 2.2, "O174": 2.27, "O78": 2.82}}, "new_bonds_between_host_atoms_angstrom": {"Ru61–O76": 2.01, "Ru74–O181": 2.23, "Ru75–O181": 2.51}, "broken_bonds_angstrom": {"Ru74–O165": 2.73}, "largest_move_of_a_host_atom_angstrom": {"within 5 Å": 3.41, "beyond": 1.13}}}, "other_minima_without_the_electronic_search": {"HSE06": [{"eV_higher": 0.17, "bonded_to": "five O"}], "r²SCAN": [{"eV_higher": 0.14, "bonded_to": "five O"}, {"eV_higher": 1.84, "bonded_to": "five O"}, {"eV_higher": 1.94, "bonded_to": "seven O"}]}, "electrons": {"HSE06": {"oxide_edges_nearest_the_defect_in_the_clean_stack_eV": {"valence": -4.16, "conduction": 3.31}, "those_edges_as_the_layer_of_defects_shifts_them_eV": {"valence": -3.65, "conduction": 3.82}, "peaks_that_it_adds_in_that_gap": [{"eV": -3.38, "state": "filled", "states_on_the_near_atoms": 5.3, "mostly_on": ["O174", "O142", "O167"]}], "bader_electrons_gained_by_the_electrode": -0.61, "bader_charges": {"La186": 2.24, "O142": -1.54, "O167": -1.56, "O174": -1.53, "O78": -1.68}, "their_changes_from_the_clean_stack": {"O142": 0.12, "O167": 0.12, "O174": 0.13, "O78": -0.01}, "shift_of_the_oxide's_bands_eV_by_distance_from_that_interface": {"5 Å": 0.53, "9 Å": 0.35, "11 Å": 0.3, "14 Å": 0.22, "17 Å": 0.17}}, "LAK": {"oxide_edges_nearest_the_defect_in_the_clean_stack_eV": {"valence": -3.46, "conduction": 2.75}, "those_edges_as_the_layer_of_defects_shifts_them_eV": {"valence": -3.0, "conduction": 3.22}, "peaks_that_it_adds_in_that_gap": [{"eV": -2.79, "state": "filled", "states_on_the_near_atoms": 5.2, "mostly_on": ["O174", "O142", "O167"]}, {"eV": 2.73, "state": "empty", "states_on_the_near_atoms": 0.6, "mostly_on": ["La186"]}], "bader_electrons_gained_by_the_electrode": -0.63, "bader_charges": {"La186": 2.2, "O142": -1.55, "O167": -1.57, "O174": -1.54, "O78": -1.7}, "their_changes_from_the_clean_stack": {"O142": 0.13, "O167": 0.13, "O174": 0.15, "O78": -0.01}, "spin_on_the_near_atoms_muB": 0.0, "shift_of_the_oxide's_bands_eV_by_distance_from_that_interface": {"5 Å": 0.51, "9 Å": 0.34, "11 Å": 0.29, "14 Å": 0.23, "17 Å": 0.17}}, "r²SCAN": {"oxide_edges_nearest_the_defect_in_the_clean_stack_eV": {"valence": -3.31, "conduction": 3.06}, "those_edges_as_the_layer_of_defects_shifts_them_eV": {"valence": -2.85, "conduction": 3.52}, "peaks_that_it_adds_in_that_gap": "none found", "bader_electrons_gained_by_the_electrode": -0.58, "bader_charges": {"La186": 2.19, "O142": -1.53, "O167": -1.55, "O174": -1.52, "O78": -1.69}, "their_changes_from_the_clean_stack": {"O142": 0.14, "O167": 0.14, "O174": 0.15, "O78": -0.01}, "spin_on_the_near_atoms_muB": 0.0, "shift_of_the_oxide's_bands_eV_by_distance_from_that_interface": {"5 Å": 0.5, "9 Å": 0.33, "11 Å": 0.28, "14 Å": 0.22, "17 Å": 0.17}}}, "run_times": ["search of the defect's forms with the learned potential PET-MAD (185 atoms): 178 s on 16 vCPUs (AMD EPYC).", "relaxation with r²SCAN, 8 runs (185 atoms): 163 to 1,559 s each on 16 vCPUs (AMD EPYC, AMD EPYC 9755, Intel Xeon, Intel Xeon 6975P-C).", "single point with r²SCAN, 5 runs (185 atoms): 195 to 1,515 s each on 16 vCPUs (AMD EPYC, AMD EPYC 9755, Intel Xeon Platinum 8488C).", "relaxations with a learned potential, and not DFT (185 atoms): 12 s on one shared H100.", "relaxation with r²SCAN (185 atoms): 21 s on one H100.", "single point with HSE06, 2 runs (185 atoms): 45 to 1,002 s each on one H200.", "single point with HSE06, 2 runs (185 atoms): 46 to 47 s each on one H100.", "relaxation with HSE06, 4 runs (185 atoms): 23 to 39 s each on one H100.", "single point with LAK, 3 runs (185 atoms): 747 to 4,214 s each on 16 vCPUs (AMD EPYC, AMD EPYC 9755, Intel Xeon)."]}